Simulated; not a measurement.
{"formula": "Sc4AuC2As", "space_group": "P-6m2", "property": "electric field gradients and quadrupole couplings", "method": {"name": "r²SCAN", "program": "dft", "known_error": "These runs use the DFT code's usual PAW data, as the ground state did."}, "notes": ["The gradients are for atoms at rest. Vzz is the tensor's principal value of largest size. A coupling is the size of eQVzz/h, for the isotope's tabulated quadrupole moment Q (Stone, IAEA, INDC(NDS)-0833, 2021). A site's number counts its element's sites in the structure's order.", "Spin–orbit coupling is left out, which can move the gradients at and beside Au. In our tests it moved some heavy elements' by next to nothing, and Bi's in Bi₂Se₃ by over half.", "The gradients are those of the magnetic state, whose order, uneven filling of the orbitals or slight distortion can give a site a gradient or an asymmetry that the structure's symmetry forbids. Where it makes a site's atoms differ, the largest is given. An NQR line leaves out the hyperfine field of that order, which would split it."], "caution": "Some of these results are doubtful; see the notes after them.", "values": {"sites": {"Sc1": {"Vzz_1e21_V_per_m2": -0.84, "asymmetry": 0.0, "isotope": "45Sc", "quadrupole_coupling_size_MHz": 4.45, "highest_NQR_line_MHz": 0.953}, "Sc2": {"Vzz_1e21_V_per_m2": 2.23, "asymmetry": 0.0, "isotope": "45Sc", "quadrupole_coupling_size_MHz": 11.9, "highest_NQR_line_MHz": 2.54}, "Au": {"Vzz_1e21_V_per_m2": 19.4, "asymmetry": 0.0, "Vzz_axis": "along c", "isotope": "197Au", "quadrupole_coupling_size_MHz": 257, "highest_NQR_line_MHz": 129}, "C": {"Vzz_1e21_V_per_m2": 0.46, "asymmetry": 0.0}, "As": {"Vzz_1e21_V_per_m2": -13.4, "asymmetry": 0.0, "isotope": "75As", "quadrupole_coupling_size_MHz": 101, "highest_NQR_line_MHz": 50.5}}}, "structure": {"cell": {"a": 3.432, "c": 12.994}, "sites": [["Sc", "2g", 0, 0, 0.352], ["Sc", "2h", "1/3", "2/3", 0.1653], ["Au", "1a", 0, 0, 0], ["C", "2i", "2/3", "1/3", 0.252], ["As", "1d", "1/3", "2/3", 0.5]], "relaxed_in": "r²SCAN", "starting_structure": "a calculated one from the Open Quantum Materials Database"}, "ground_state": {"method": "r²SCAN", "program": "dft", "energy_above_hull_meV_per_atom": 83, "magnetic_order": "ferromagnetic", "kind_of_order_is_decided_in_this_method": false}, "notes_on_the_results": {"notes": ["By Löwdin's projections in the DFT code, Au's d orbitals hold 9.71 electrons, and dxy + dx²−y² − (dxz + dyz)/2 − dz² is +0.04, with z along the axis of Vzz. These counts move charge from anions to cations, so they compare only between sites with like neighbours, and to about 0.03 electron. A positive imbalance makes Vzz more positive, but uneven p orbitals, which aren't counted, often outweigh it.", "The gradient at Au is less sure than the known error says. Those of linear gold(I) were 11 to 38% too small, and those of square-planar gold(III) up to 1.9 mm/s off, most of all where the measured one is near zero.", "At Sc1, Sc2, C and As, a coarser mesh of k-points may change the gradient by up to a quarter, or by 0.04 × 10²¹ V/m² where it is small.", "The remaining notes are on the crystal's structure and ground state.", "DFT often gives a metal weak moments that the real one lacks, so this one's may not be real."]}, "run_times": {"this_property": ["r²SCAN single point with electric field gradients (8 atoms, 4,032 k-points, spin-polarised): 2.6 min on 4 vCPUs (Intel Xeon).", "r²SCAN single point with electric field gradients on a coarser k-mesh as a check (8 atoms, 1,805 k-points, spin-polarised): 3.0 min on 4 vCPUs (Intel Xeon).", "r²SCAN single point (8 atoms, 784 k-points, spin-polarised): 78 s on 4 vCPUs (AMD EPYC).", "Together these used 27 vCPU-minutes."]}}